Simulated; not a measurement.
{"formula": "MgHg4S5", "space_group": "P3m1", "property": "refractive index and optical absorption", "method": {"name": "r²SCAN+rVV10 by independent particles, moved to HSE06's gap, without excitons, local fields, phonons or spin–orbit coupling", "program": "dft", "known_error": "In our tests on 54 crystals with direct gaps over 1.2 eV, it missed the refractive index measured below the gap by 3% on average, while Abbe numbers were about a quarter too high, and absorption near the edge was often only half the measured."}, "notes": ["The remaining notes are on the crystal's structure and ground state.", "The ground state's two gaps alone don't show whether spin–orbit coupling has inverted the bands."], "caution": "Some of these results are doubtful; see the notes after them.", "values": {"refractive_index_at_long_wavelengths": 2.76, "electronic_permittivity": 7.59, "refractive_index_at_589_nm": 2.67, "refractive_index_at_589_nm_by_polarisation": {"across c": 2.65, "along c": 2.71}, "birefringence_at_long_wavelengths": 0.103, "birefringence_at_589_nm": 0.058, "abbe_number": null, "onset_of_direct_absorption_at_1_per_μm_eV": 0.75, "onset_above_band_gap_eV": 0.01, "onset_of_direct_absorption_at_10_per_μm_eV": 2.34, "direct_absorption_at_589_nm_per_μm": 8.5, "efficiency_of_an_ideal_solar_cell_0.5_μm_thick_by_direct_absorption_percent": 24.1}, "structure": {"cell": {"a": 4.138, "c": 33.705}, "sites": [["Mg", "1a", 0, 0, 0], ["Mg", "1a", 0, 0, 0.1949], ["Hg", "1a", 0, 0, 0.3927], ["Hg", "1a", 0, 0, 0.596], ["Hg", "1a", 0, 0, 0.7995], ["Hg", "1b", "1/3", "2/3", 0.0954], ["Hg", "1b", "1/3", "2/3", 0.2905], ["Hg", "1b", "1/3", "2/3", 0.4943], ["Hg", "1b", "1/3", "2/3", 0.6977], ["Hg", "1b", "1/3", "2/3", 0.901], ["S", "1a", 0, 0, 0.1221], ["S", "1a", 0, 0, 0.3169], ["S", "1a", 0, 0, 0.5203], ["S", "1a", 0, 0, 0.7237], ["S", "1a", 0, 0, 0.9272], ["S", "1b", "1/3", "2/3", 0.0196], ["S", "1b", "1/3", "2/3", 0.2145], ["S", "1b", "1/3", "2/3", 0.4185], ["S", "1b", "1/3", "2/3", 0.622], ["S", "1b", "1/3", "2/3", 0.8254]], "relaxed_in": "r²SCAN+rVV10", "starting_structure": "a calculated one from the Alexandria database"}, "ground_state": {"method": "r²SCAN+rVV10", "program": "dft", "energy_above_hull_meV_per_atom": 52, "magnetic_order": "none"}, "notes_on_the_results": {"notes": ["Every transition is moved up by 0.56 eV, which makes the least direct gap 0.74 eV, as in HSE06. That is also its band gap.", "The transition across r²SCAN+rVV10's least direct gap, at Γ, is allowed: its Kane energy 2|p|²/m is 2.93 eV, as a mean over polarisations (4.4 across c and 0.00 along c). That is summed over the 2 transitions within about 0.03 eV of the lowest.", "Some polarisation reaches 1 per μm at 0.74 eV, and at 1.05 eV all of them do, a spread of 0.31 eV. By axis, it is first reached at 0.74 eV across c and 1.05 eV along c.", "Up to 8 eV, the mean ε₂, smoothed, has peaks of 6.6 at 4.4 eV and 9.7 at 7.2 eV.", "Light of 589 nm lies above the direct gap, so the index there is the real part of a complex one, which we haven't tested and which can change fast with the wavelength. The mean index rises by 0.0191 from 656 to 486 nm, for an Abbe number of 87.1, which doesn't count, since the crystal absorbs at or near those wavelengths.", "Sunlight (AM1.5G) offers 58.4 mA/cm² above the band gap of 0.74 eV, of which a film 500 nm thick on a mirror, with no reflection at its front, absorbs 56.9. With only the radiative loss of a perfect absorber with that gap, a film's efficiency would be 24.1%. That is as uncertain as the absorption near the edge.", "The shift exceeds the gap that it corrects, so the strength of the absorption near the edge is uncertain. If p, d or f levels of Hg form a band edge, spin–orbit coupling mixes them, which can shrink the spread between polarisations.", "The onsets share the error of HSE06's gap. In our tests on 27 semiconductors to which it gave under 1 eV, HSE06 missed the measured gap by 0.2 eV on average.", "The remaining notes are on the crystal's structure and ground state.", "In r²SCAN+rVV10, a gap as narrow as this crystal's is often half the real one, or less."]}, "run_times": {"this_property": ["HSE06 single point with band energies, 2 runs (20 atoms, 49 k-points): 2.1 min (bands at 1 k-point) and 2.4 min (bands at 4 k-points) on 16 vCPUs (AMD EPYC).", "r²SCAN+rVV10 single point with independent-particle optics, 2 runs (20 atoms, 144 k-points): 41 s (1 k-point for the optics, 26 empty bands) and 8.5 min (91 empty bands) on 16 vCPUs (AMD EPYC).", "Together these used 3.6 vCPU-hours."]}}